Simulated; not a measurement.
{"capacitor": "A film of wurtzite ZnO (0001), 8 cation planes thick, at the polar bulk's lattice, between N-ended NbN(111) electrodes", "model": "It's a periodic stack at 0 K, which starts as one domain with abrupt, coherent interfaces, though the search may move their outermost anions. One slab of the electrode joins the film's top to the next image's bottom, which shorts the capacitor. The cell's area is 9.0 Å², each plane has 1 of the film's cations, and the electrodes are strained onto it. Unless a change is named, the film starts stoichiometric, in whole bilayers. Polarisation is counted from the flat, layered form's, so it points to the metal-polar face.", "method": "Plane-wave PAW DFT in VASP 6.6.1 at 520 eV, with 14 irreducible k-points, Gaussian smearing of 0.15 eV and no spin. For each face the learned potential PET-MAD proposed structures, from a basin-hopping search of the registry and the outermost atoms' places, at one orientation of the electrode. Where it found several low ones, they were ranked by three DFT steps each, in a film of 6 cation planes whose middle was held as in the bulk. The whole stack's atoms and its third cell vector were then relaxed in r²SCAN+rVV10, with PET-MAD proposing the steps. Every other method is a single point on that structure. A barrier is the distance from the Fermi level to the film's band edge, extrapolated to its outermost cations along the straight line of the electrostatic potential at its middle's atoms, whose slope is the field. In a polar (001) fluorite that line is fitted with a tail from each face, which falls to 31% a plane, so its field is the one that the middle would have without the faces' distortions. r²SCAN+rVV10's edges are those of a crystal that repeats the film's middle, on a Γ-centred mesh and without spin–orbit coupling. Each other method's edges are those, moved by its difference from r²SCAN+rVV10 in the bulk. r²SCAN+rVV10, PBEsol, LDA and RPBE, whose gaps are too small, are each self-consistent in the whole stack. The values with HSE06's edges keep r²SCAN+rVV10's potential and Fermi level in the stack. The polarisation is the Berry phase of the crystal that repeats the middle, and the displacement field adds the electrons' response to the film's field, by PBEsol's optical permittivity. A layer's offset is null where it lacks a fifth or more of the bulk's anions. A contact is a pair within 1.2 times the sum of its covalent radii, and isn't a bond where anions lie between two metals.", "known_errors": "These ideal interfaces miss our marks against measured ones, which are rough, oxidised and full of defects. Our 52 barriers with HSE06's edges are a mean of 0.6 eV (28%) off, counting three that we couldn't calculate as wholly wrong, and their changes between electrodes 0.47 eV (94%), with 71% of signs right. In GaN the Fermi level always came out too near the valence band, by up to 1.2 eV. In our own tests, HSE06 in the whole stack differed from its edges alone by a mean of 0.15 eV, and by up to 0.7 (25%). An electrode twice as thick moved two stacks' barriers by up to 0.07 eV (3%), and Quantum ESPRESSO matched VASP's PBEsol barriers to a mean of 0.01 eV (under 1%). The barriers' changes on switching also miss our mark. Eight are a mean of 0.7 eV (130%) from measured ones, which is worse than guessing no change. SrRuO₃'s screening length on BaTiO₃ is 2.1 and 3.4 times two measured ones. An electrode twice as thick moved two stacks' changes by 0.05 eV (14 and 10%). Faces of nearly the same energy can have very different barriers, and the search can miss a lower one. Between HfO₂, Hf₀.₅Zr₀.₅O₂ and ZrO₂ on one electrode, beyond the usual shift between those films, 30% of the barriers differed by over 0.25 eV (14% of their mean), and the worst by 2.5 eV, which can reverse the change on switching. So such a difference may come from the face that was found, and not from the film or electrode.", "numerical_checks": "The relaxation took 4 DFT points, and left a largest force of 0.027 eV/Å. A single point with spin ended with no moment over 0.05 µB. A finer k-mesh moves PBEsol's barriers by up to 0.106 eV (14.9% of its gap), and the voltage across the film from 0.510 to 0.544 V (by 7%).", "doubts": ["Some of these results are doubtful; see the notes after them."], "the_film's_bulk": {"lattice": "stress-free", "atoms_in_its_cell": 4, "that_cell's_r²SCAN+rVV10_edges_A": [3.227, 3.227, 5.199], "angles_deg": [90.0, 90.0, 120.0], "gaps_eV": {"r²SCAN+rVV10": 1.19, "PBEsol": 0.71, "LDA": 0.76, "RPBE": 0.91, "HSE06": 2.55}, "the_polar_phase's_r²SCAN+rVV10_polarisation_across_the_film_uC_per_cm2": 85.2, "its_PBEsol_optical_permittivity": 4.97}, "the_electrodes": {"crystal": "rock-salt NbN", "face": "N-ended NbN(111)", "r²SCAN+rVV10_bulk_a_b_c_A": [4.403, 4.403, 4.403], "principal_strains_to_fit_the_film_percent": [3.7, 3.7], "atomic_planes": 7, "atoms_in_its_first_plane": {"N": 1}}, "on_switching": {"about": "The downward state is the upward one inverted. Each polarity has its own lowest interfaces, so these include any change in their bonding or registry, which a real electrode may not follow. The effective screening length is ε₀ times the barrier's change over the displacement field's, and is negative where that bonding outweighs the imperfect screening.", "either_electrode": {"electron_barrier_with_the_polarisation_pointing_away_less_towards_it_eV": {"r²SCAN+rVV10": -0.55, "PBEsol": -0.51, "LDA": -0.52, "RPBE": -0.52, "the_methods_agree_in_sign": "yes", "PBEsol_on_a_finer_k-mesh": -0.54}, "r²SCAN+rVV10_effective_screening_length_A": -0.028}}, "polarised_upwards": {"outcome": "It stays polar, with 101% of the bulk's polarisation across its middle.", "between_the_outermost_cation_planes_A": 18.23, "barriers_at_the_bottom_and_top_eV": {"HSE06's edges on r²SCAN+rVV10's line-up": {"for_electrons": [-0.14, 0.41], "for_holes": [2.69, 2.14]}, "r²SCAN+rVV10": {"for_electrons": [-0.59, -0.03], "for_holes": [1.78, 1.22]}, "PBEsol": {"for_electrons": [-0.79, -0.28], "for_holes": [1.5, 0.99]}, "LDA": {"for_electrons": [-0.77, -0.25], "for_holes": [1.53, 1.01]}, "RPBE": {"for_electrons": [-0.65, -0.13], "for_holes": [1.56, 1.05]}, "PBEsol_on_a_finer_k-mesh": {"for_electrons": [-0.72, -0.17], "for_holes": [1.42, 0.88]}}, "upward_field_in_the_film_MV_per_cm": {"r²SCAN+rVV10": 3.0, "PBEsol": 2.8, "LDA": 2.8, "RPBE": 2.8}, "r²SCAN+rVV10_in_the_middle": {"upward_polarisation_of_its_structure_at_no_field_uC_per_cm2": 86.4, "upward_displacement_field_uC_per_cm2": 87.7, "strain_across_the_film_percent": 0.0}, "r²SCAN+rVV10_cation_planes_from_the_bottom": {"height_A": [0.0, 2.6, 5.21, 7.8, 10.4, 13.01, 15.61, 18.23], "cations'_offset_above_their_layer's_anions_A": [0.65, 0.64, 0.64, 0.63, 0.63, 0.63, 0.63, 0.65], "that_offset_in_the_bulk_A": [0.63, 0.63, 0.63, 0.63, 0.63, 0.63, 0.63, 0.63], "states_at_the_Fermi_level_per_eV_and_cation": [0.0066, 0.0012, 0.00054, 0.0004, 0.00042, 0.00077, 0.0043, 0.044], "cations'_mean_Bader_charge_e": [1.26, 1.26, 1.27, 1.27, 1.27, 1.27, 1.27, 1.25]}, "r²SCAN+rVV10_interfaces": {"bottom": {"outermost_cations_to_the_electrode's_first_plane_A": 2.6, "that_plane's_buckling_A": 0.0, "outermost_non-metals'_heights_beyond_those_cations_A": {"O": [0.65]}, "contacts_from_the_film_to_the_electrode": [{"pair": "O–Nb", "per_nm2": 11.1, "shortest_and_mean_A": [2.25, 2.25]}], "Bader_charge_of_the_electrode's_nearer_half_e_per_nm2": 2.16, "outermost_non-metals'_mean_Bader_charges_e": {"O": -1.26}, "search": "PET-MAD relaxed 192 structures, and DFT tried 3. In J/m² over the chosen one they had 0.00, 0.06, 0.32 in r²SCAN+rVV10, roughly, and 0.00, 0.08, 0.30 on PET-MAD."}, "top": {"outermost_cations_to_the_electrode's_first_plane_A": 1.99, "that_plane's_buckling_A": 0.0, "outermost_non-metals'_heights_beyond_those_cations_A": {"O": [-0.65]}, "contacts_from_the_film_to_the_electrode": [{"pair": "Zn–N", "per_nm2": 11.1, "shortest_and_mean_A": [1.99, 1.99]}], "Bader_charge_of_the_electrode's_nearer_half_e_per_nm2": -1.98, "outermost_non-metals'_mean_Bader_charges_e": {"O": -1.26}, "search": "Of 192 structures relaxed on PET-MAD, no other was distinct and low enough to try in DFT."}}, "r²SCAN+rVV10_structure": {"formula": "Zn8O8N4Nb3", "cell_A": [[3.227, 0.0, 0.0], [-1.614, 2.795, 0.0], [1.624, 0.924, 29.678]], "atoms_x_y_z_A": "N 1.60 0.95 -4.92; Nb 1.62 0.92 -2.90; N -0.01 1.86 -2.60; O 1.61 0.93 -0.65; Zn 1.61 2.79 0.00; O 1.61 2.79 1.97; Zn 1.61 0.93 2.60; O 1.62 0.93 4.57; Zn -1.61 2.79 5.21; O 0.01 0.00 7.17; Zn 1.62 0.93 7.80; O 1.62 0.93 9.77; Zn 0.01 0.00 10.40; O 0.02 0.01 12.37; Zn 1.63 0.94 13.01; O 1.63 0.94 14.97; Zn 0.02 0.01 15.61; O 0.00 0.02 17.57; Zn 1.61 0.95 18.23; N 1.62 0.94 20.22; Nb 0.05 1.84 21.22; N 0.00 0.01 22.45; Nb 1.58 0.95 23.66"}}, "notes_on_the_results": {"doubts": ["In this stack, the bottom electrode's plane 2, counted from the film, slid over the next by 1.8 Å, out of its crystal's stacking.", "In this stack, a finer k-mesh moves PBEsol's barriers by up to 0.106 eV (14.9% of its gap), and the voltage across the film from 0.510 to 0.544 V (by 7%).", "In this stack, in r²SCAN+rVV10 a band edge at a face is within 0.3 eV of the Fermi level or past it, so carriers may spill into the film and screen it more than they would with the true gap."]}, "run_times": ["r²SCAN+rVV10 relaxation of the film's bulk crystal in VASP (4 atoms): 208 s on 32 vCPUs (AMD EPYC).", "r²SCAN+rVV10, PBEsol, LDA, RPBE, TASK band edges of the film's bulk crystal in VASP (4 atoms): 60 s on 32 vCPUs (AMD EPYC).", "HSE06 band edges of the film's bulk crystal in VASP (4 atoms): 144 s on 32 vCPUs (AMD EPYC).", "r²SCAN+rVV10 Berry phases and PBEsol optical permittivity of the film's bulk crystal in VASP (4 atoms): 251 s on 32 vCPUs (AMD EPYC).", "r²SCAN+rVV10 relaxation of an electrode's bulk crystal in VASP (8 atoms): 891 s on 16 vCPUs (AMD EPYC).", "search for an interface's structure with the learned potential PET-MAD, 2 runs (15 atoms): 85 to 99 s each on 32 vCPUs (AMD EPYC, Intel Xeon).", "first relaxation of a capacitor with the learned potential PET-MAD, 4 runs (19 to 23 atoms): 11 to 12 s each on 8 vCPUs (Intel Xeon).", "r²SCAN+rVV10 relaxation of a capacitor in VASP, with steps from PET-MAD, 4 runs (19 to 23 atoms): 391 to 610 s each on 32 vCPUs (AMD EPYC, Intel Xeon).", "r²SCAN+rVV10 single point of a capacitor in VASP, with Bader charges by critic2 (23 atoms): 180 s on 32 vCPUs (Intel Xeon).", "PBEsol, LDA, RPBE single points of a capacitor in VASP (23 atoms): 170 s on 32 vCPUs (AMD EPYC).", "PBEsol single point of a capacitor in VASP (23 atoms): 103 s on 32 vCPUs (Intel Xeon).", "r²SCAN+rVV10 single point of a capacitor with spin in VASP (23 atoms): 341 s on 32 vCPUs (AMD EPYC).", "r²SCAN+rVV10 band edges and Berry phase of a crystal that repeats the film's middle in VASP (4 atoms): 41 s on 32 vCPUs (Intel Xeon)."]}